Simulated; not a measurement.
{"formula": "Y3Au2Si4", "space_group": "C2/m", "property": "orbital make-up of the electronic states", "method": {"name": "r²SCAN, with Löwdin's projections of the states", "program": "our DFT code", "known_error": "In our tests on 61 crystals, our DFT code and VASP agreed within 0.05 eV on a centre and 1 point on a share nine times in ten, but another choice of orbitals often changes a share by 10 to 60% of itself, and typically moves a centre by 0.1 eV, or by 0.3 for an early metal's d and 0.7 for a metal's p."}, "notes": ["Our DFT code projects the states on free atoms' orbitals, made orthogonal by Löwdin's method, and our own script averages over energy, so counts and shares are approximate.", "A shell's centre is the mean energy of the middle 80% of its filled states, over all its element's atoms, and its marks are the means around their 10% and 90% points. Its count includes its share of the bonds, so a formally empty shell has one too.", "Energies are from the Fermi level, and states are counted down to −12 eV, or −17 for Y 4d and Si 3p. A shell may have gaps between its marks, so its centre is a mean and needn't be a level. Weight in a distant band can pull a mark far out, and the centre too.", "Densities of states are of both spins, and are converged to about 5%, except beside narrow peaks and in dips. Those at the Fermi level are averaged over about 0.1 eV, so beside a steep edge they take in its tail.", "The rest of the states lies in shells that aren't named, such as most elements' outer s, or in no orbital, as between the atoms. Most metals' empty p shells aren't projected on, so their neighbours' counts and shares take in part of that weight.", "The d shell of Y is wide enough to take in part of the neighbours' states, so its weight in the filled states and at the Fermi level can be too high.", "These states are calculated without spin–orbit coupling, which would split Au 5d."], "structure": {"cell": {"a": 10.805, "b": 4.189, "c": 8.185, "beta": 101.46}, "sites": [["Y", "2a", 0, 0, 0], ["Y", "4i", 0.3357, 0, 0.3288], ["Au", "4i", 0.3883, 0, 0.7205], ["Si", "4i", 0.0545, 0, 0.3912], ["Si", "4i", 0.2765, 0, 0.9466]], "relaxed_in": "r²SCAN", "starting_structure": "a calculated one from the Open Quantum Materials Database"}, "values": {"filled_shells": {"Y 4d": {"electrons_per_atom": 2.1, "centre_eV": -2.63, "lower_mark_eV": -7.8, "upper_mark_eV": -0.3}, "Au 5d": {"electrons_per_atom": 9.5, "centre_eV": -5.92, "lower_mark_eV": -7.2, "upper_mark_eV": -4.3}, "Si 3p": {"electrons_per_atom": 3.1, "centre_eV": -3.55, "lower_mark_eV": -7.4, "upper_mark_eV": -1.0}}, "states_at_the_fermi_level_per_eV_per_atom": 0.37, "mean_states_per_eV_per_atom_in_ranges_from_the_fermi_level": {"−1.5 to 0 eV": 0.44, "−0.3 to 0 eV": 0.41, "0 to 0.3 eV": 0.35, "0 to 1.5 eV": 0.3}, "shares_at_the_fermi_level_percent": {"Y 4d": 66, "Si 3p": 16, "Au 5d": 4, "the rest": 15}, "states_at_the_fermi_level_per_eV_per_atom_of_its_element": {"Y 4d": 0.74, "Au 5d": 0.068, "Si 3p": 0.13}}, "ground_state": {"method": "r²SCAN", "program": "our DFT code", "energy_above_hull_meV_per_atom": 0, "magnetic_order": "none"}, "notes_on_the_results": {"notes": ["Within 1.5 eV of the Fermi level the density of states, per eV and atom and averaged over about 0.1 eV, is highest (0.57) at −1.00 eV. Within 1.5 eV of the Fermi level it is lowest (0.21) at +1.15 eV."]}, "run_times": {"this_property": ["Our DFT code, r²SCAN single point with density of states (9 atoms, 405 k-points, 2,312-point k-mesh for the density of states): 38 s on 16 vCPUs (AMD EPYC)."]}}